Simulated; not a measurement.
{"formula": "Cs2Rb3OsO6", "space_group": "C2/m", "property": "relaxed structure and formation energy", "method": {"name": "r²SCAN", "program": "dft", "known_error": "On oxides and halides in our tests, it missed measured formation enthalpies by 0.07 eV per atom and volumes by 1% on average. Its competing phases and elements may have used any of our builds. Put on one zero, their energies agreed within 0.13 meV per atom in nine of ten, but about one magnetic run in fifty ended in another state."}, "notes": ["A learned potential took the relaxation's first steps, and DFT finished it. No distortion of lower symmetry was looked for, except any that an order of spins or orbitals brings, so the crystal may be unstable against one.", "The values with spin–orbit coupling rest on a further run, with no atom moved and the spins started along c. All the others leave it out.", "The hull is built from a list of measured and predicted phases of these elements, in the same method. Most of those were relaxed by a learned potential and then loosely by DFT, which in a few left the potential's cell as it was.", "In our tests the cohesive energies of 22 transition metals missed by 0.4 eV per atom on average, and a compound carries its elements' errors in proportion.", "A label such as Rb1 counts that element's sites, in the structure's order.", "The formation energy is relative to bcc Cs, bcc Rb, hcp Os and O₂ molecules.", "Our list of phases has no other structure of this formula, so none was compared.", "The magnetic orders were compared without spin–orbit coupling, which is strong on Os, and can change which is lowest.", "r²SCAN can choose the wrong magnetic order, or give one to a crystal that really has none."], "caution": "Some of these results are doubtful; see the notes after them.", "values": {"formation_energy_eV_per_atom": -1.461, "energy_above_hull_meV_per_atom": 17, "cohesive_energy_eV_per_atom": 3.86, "band_gap_eV": 0.14, "gap_is_direct": false, "least_direct_gap_eV": 0.21, "density_g_per_cm3": 5.45, "volume_Å3_per_atom": 20.52, "magnetic_order": "ferromagnetic", "kind_of_order_is_decided_in_this_method": false, "net_moment_μB_per_formula_unit": 1.0, "formation_energy_with_spin_orbit_eV_per_atom": -1.465, "band_gap_with_spin_orbit_eV": 0.14, "dimensions_of_bonding": 3, "is_polar": false, "nearest_neighbours_Å": {"Os–O": 1.9, "Rb–O": 2.7, "Cs–O": 2.94}, "neighbours": {"Cs": "6 O (4 at 2.94 and 2 at 3.00 Å)", "Rb1": "6 O (4 at 2.75 and 2 at 3.60 Å) [2 more O at 4.13 Å]", "Rb2": "6 O (2 at 2.70, 2 at 2.76 and 2 at 3.65 Å) [4 more O at 4.17 to 4.20 Å]", "Os": "6 O (4 at 1.90 and 2 at 1.93 Å) [OsO₆ octahedron]", "O1": "1 Os at 1.93 Å, 3 Rb (2 at 2.70 and 1 at 3.60 Å) and 2 Cs at 2.94 Å", "O2": "1 Os at 1.90 Å, 3 Rb (1 at 2.75, 1 at 2.76 and 1 at 3.65 Å) and 2 Cs at 2.94 and 3.00 Å"}, "shortest_distances_of_other_pairs_Å": {"Rb–Os": 3.73, "Rb–Rb": 3.74, "Cs–Rb": 3.75, "Cs–Os": 3.95, "Cs–Cs": 3.96}, "lowest_mixture_of_other_formulas": [{"formula": "Rb4OsO5", "space_group": "P-1", "share_of_atoms": 0.417, "formation_energy_eV_per_atom": -1.523, "structure_is_by_analogy": true}, {"formula": "Cs4OsO6", "space_group": "R-3c", "share_of_atoms": 0.229, "formation_energy_eV_per_atom": -1.541, "structure_is_from": "Alexandria"}, {"formula": "Rb4OsO6", "space_group": "R-3c", "share_of_atoms": 0.229, "formation_energy_eV_per_atom": -1.534, "structure_is_from": "Alexandria"}, {"formula": "Cs2O", "space_group": "R-3m", "share_of_atoms": 0.125, "formation_energy_eV_per_atom": -1.115, "structure_is_from": "the Materials Project"}], "energy_above_that_mixture_meV_per_atom": 17}, "structure": {"cell": {"a": 6.899, "b": 11.922, "c": 6.451, "beta": 111.87}, "sites": [["Cs", "4g", 0, 0.1684, 0], ["Rb", "2c", 0, 0, 0.5], ["Rb", "4h", 0, 0.3433, 0.5], ["Os", "2b", 0, 0.5, 0], ["O", "4i", 0.3316, 0, 0.1806], ["O", "8j", 0.1742, 0.3876, 0.1869]], "relaxed_in": "r²SCAN", "before_relaxation": {"source": "a calculated one from the Alexandria database", "space_group": "C2/m", "cell": {"a": 6.957, "b": 12.147, "c": 6.547, "beta": 111.3}, "sites": [["Cs", "4g", 0, 0.1689, 0], ["Rb", "2c", 0, 0, 0.5], ["Rb", "4h", 0, 0.3475, 0.5], ["Os", "2b", 0, 0.5, 0], ["O", "4i", 0.3304, 0, 0.1786], ["O", "8j", 0.1744, 0.3877, 0.1871]]}}, "notes_on_the_results": {"notes": ["Opposed spins lay about as low or lower in the rougher runs, and that order may not have been relaxed in the structure by which parallel spins then gained, so the kind of order isn't decided.", "A distortion to a lower symmetry strains the crystal by up to 0.4% and shifts atoms by up to 0.02 Å, which is averaged out in the structure that is given. Before that averaging, Os has 6 O (2 at 1.87 and 4 at 1.93 Å).", "The band gap is indirect, from a point near k = (0.34, 0.33, 0.19) to a point near k = (0.21, 0.92, −0.22). Both edges of the gap belong to the majority spin. The least direct gap within one spin lies at a point near k = (0.19, 0.82, −0.19). Here k is in the reciprocal axes of the conventional cell.", "Spin–orbit coupling changes the gap by at most a third, and on average narrows the direct gaps by under a third of the least one, so the bands are taken not to be inverted by it.", "Without a U, the gap in r²SCAN of a compound with moments on an open d shell can be several times too narrow."]}, "run_times": {"relaxation_and_ground_state": ["The learned potential PET-MAD, first guess at the structure, which DFT may not use (12 atoms): 8 s on 4 vCPUs (Intel Xeon).", "r²SCAN single point, 2 runs (12 atoms): 15 s (5×5×5 k-mesh, light settings) and 29 s (36 k-points, spin-polarised) on 4 vCPUs (Intel Xeon).", "r²SCAN single point, 18 runs (spin-polarised): from 9 s (12 atoms, 5×5×5 k-mesh, light settings) to 77 s (24 atoms, 240 k-points) on 16 vCPUs, summing to 8.2 min.", "r²SCAN relaxation, 3 runs (spin-polarised): from 42 s (12 atoms, 180 k-points, 6 steps) to 72 s (24 atoms, 90 k-points, 10 steps) on 16 vCPUs (Intel Xeon), summing to 3.1 min.", "r²SCAN single point with band energies, 4 runs (12 atoms, spin-polarised): from 9 s (4×4×4 k-mesh, bands at 20 k-points) to 38 s (180 k-points, bands at 304 k-points) on 16 vCPUs, summing to 1.7 min.", "r²SCAN+SOC single point with band energies, 2 runs (12 atoms, 4×4×4 k-mesh): 35 s (bands at 20 k-points) and 40 s (with a search for the band edges over many further k-points) on 16 vCPUs (Intel Xeon).", "Together these used 3.9 vCPU-hours."]}}